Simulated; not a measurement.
{"formula": "SiAs4Se8", "space_group": "F-43m", "property": "dielectric response", "method": {"name": "r²SCAN perturbation theory for the field, and r²SCAN+rVV10 finite displacements for the vibrations, at 0 K", "program": "dft", "known_error": "In our tests against measurements, in r²SCAN, electronic permittivities of main-group and closed-shell compounds were typically 4% too high (65 crystals), and static ones from 20 to 40 were 16% off (20, mostly measured at room temperature)."}, "notes": ["In our tests on crystals that have gaps under 1.5 eV and no Pb or Bi, the electronic permittivity was up to 40% off.", "The indices and the reflectance, at normal incidence, hold well below the gap and above the vibrations, and the polarisability is by Clausius and Mossotti's relation.", "Tensors have x along a and y in the plane of a and b, and a Born tensor is that of the atom at its site's listed position, with a row for each direction of the field. An element's sites are numbered in the structure's order.", "The listed frequencies are harmonic, at Γ and transverse, with each degenerate set given once. Stability away from Γ wasn't calculated.", "The static permittivity is for a cell that keeps its shape, so it leaves out any part from a piezoelectric strain."], "caution": "Some of these results are doubtful; see the notes after them.", "values": {"static_permittivity": 27.4, "electronic_permittivity": 13.0, "ionic_permittivity": 14.3, "refractive_index": 3.61, "principal_refractive_indices": [3.61, 3.61, 3.61], "birefringence": 0.0, "reflectance_below_the_gap": 0.321, "electronic_polarisability_Å3_per_formula_unit": 62.1, "static_permittivity_tensor": [[27.4, 0, 0], [0, 27.4, 0], [0, 0, 27.4]], "electronic_permittivity_tensor": [[13.0, 0, 0], [0, 13.0, 0], [0, 0, 13.0]], "born_charges_e": [{"site": "Si", "mean": 2.4}, {"site": "As", "mean": 4.17, "tensor": [[4.17, 1.11, 1.11], [1.11, 4.17, 1.11], [1.11, 1.11, 4.17]]}, {"site": "Se1", "mean": -2.85, "tensor": [[-2.85, -0.55, -0.55], [-0.55, -2.85, -0.55], [-0.55, -0.55, -2.85]]}, {"site": "Se2", "mean": -1.92, "tensor": [[-1.92, 0.43, 0.43], [0.43, -1.92, 0.43], [0.43, 0.43, -1.92]]}], "infrared_active_frequencies_cm-1": [91, 107, 159, 175, 242, 381], "permittivity_that_each_adds": [8.98, 0.88, 0.07, 3.39, 0.52, 0.48], "other_optical_frequencies_cm-1": [50, 86, 88, 111, 144, 144, 166, 227, 234], "highest_polar_longitudinal_frequency_cm-1": 389}, "structure": {"cell": {"a": 10.911}, "sites": [["Si", "4a", 0, 0, 0], ["As", "16e", 0.3853, 0.3853, 0.3853], ["Se", "16e", 0.1207, 0.1207, 0.1207], ["Se", "16e", 0.6193, 0.6193, 0.6193]], "relaxed_in": "r²SCAN+rVV10", "starting_structure": "a calculated one from the Open Quantum Materials Database"}, "ground_state": {"method": "r²SCAN+rVV10", "program": "dft", "energy_above_hull_meV_per_atom": 49, "magnetic_order": "none"}, "notes_on_the_results": {"notes": ["The least direct gap is only 1.40 eV in r²SCAN, whose gaps are usually too narrow, so the electronic permittivity and the figures that follow from it may be too large. In our tests r²SCAN's ε∞ was 7% above measurement in GaAs, but 29% in Cu₂O, whose band edge has d states.", "Of the 14.3 that the ions add to the mean permittivity, 8.98 comes from the vibration at 91 cm⁻¹ (kinetic energy 51% Se and 40% As) and 3.39 from that at 175 cm⁻¹ (62% Se and 38% As). The polar vibrations' mean frequency, weighted by what each adds and taken over inverse squares, is 105 cm⁻¹.", "The lowest optical vibration's kinetic energy is 75% As and 25% Se, and the highest one's 82% Si and 16% Se.", "The remaining notes are on the crystal's structure and ground state.", "At its size, the gap in r²SCAN+rVV10 is typically 20 to 40% too narrow, by our tests, and can be under half the real one."]}, "run_times": {"this_property": ["r²SCAN+rVV10 finite-difference Γ-point phonons with their ground state (13 atoms, 4×4×4 k-mesh): 46 s on 16 vCPUs (AMD EPYC).", "r²SCAN DFPT permittivity and Born charges with their ground state (13 atoms, 4×4×4 k-mesh, 6×6×6 k-mesh for the density and further k-points of its own for the field's response): 38 s on 16 vCPUs (AMD EPYC).", "Together these used 22 vCPU-minutes."]}}